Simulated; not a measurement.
{"formula": "PtAg3", "space_group": "Pm-3m", "property": "vacancy", "of": {"defect": "Pt vacancy", "charge": 0}, "method": {"name": "r²SCAN supercell, relaxed in a fixed cell", "program": "dft", "known_error": "In 25 pure metals the vacancy's energy was 0.3 eV from the measured one on average and up to 1.1 eV off; no alloy or metallic compound was checked, and of magnetic compounds only two oxides, whose O vacancies were 0.3 and 0.9 eV too high."}, "notes": ["It is in a supercell of 48 atoms that repeats every 9.9 Å.", "In the compound the chemical potential of Pt is at most its element's, and wherever it is lower, the vacancy costs less by as much.", "The values leave out spin–orbit coupling."], "values": {"formation_energy_with_its_atom_put_in_its_element_eV": 0.81, "the_same_with_no_atom_moved_eV": 0.84, "element_as": "fcc Pt (space group Fm-3m)", "change_of_net_moment_muB": 0.0}, "structure": {"cell": {"a": 4.051}, "sites": [["Pt", "1a", 0, 0, 0], ["Ag", "3c", 0, 0.5, 0.5]], "relaxed_in": "r²SCAN", "starting_structure": "a calculated one from the Materials Project"}, "ground_state": {"method": "r²SCAN", "program": "dft", "energy_above_hull_meV_per_atom": 27, "magnetic_order": "none"}, "notes_on_the_results": {"notes": ["Relaxing moves the nearest atoms: 12 Ag by 0.02 Å inwards on average.", "A learned potential (PET-OMat) gave DFT its first guess, and found no other low minimum by pushing the atoms around this vacancy."]}, "run_times": {"this_property": ["The learned potential PET-OMat, relaxations of a supercell with a vacancy (47 atoms, 1 defect position): 23 s on 16 vCPUs (AMD EPYC).", "r²SCAN relaxation in a fixed cell, 2 runs (3×3×3 k-mesh): 31 s (47 atoms, 3 steps) and 33 s (48 atoms, 4 steps) on 16 vCPUs (AMD EPYC).", "r²SCAN single point, 4 runs (47 atoms): from 24 s (3×3×3 k-mesh) to 1.9 min (192 k-points) on 16 vCPUs (AMD EPYC), summing to 4.0 min.", "r²SCAN single point, 2 runs (4 atoms): 7 s (324 k-points) and 25 s (2,304 k-points) on 4 vCPUs (AMD EPYC).", "Together these used 90 vCPU-minutes.", "Its runs, timed or not, include those on the perfect crystal, but not any shared ones behind its element's energy."]}}